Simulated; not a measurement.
{"formula": "Ti3Cu4Si4", "space_group": "Immm", "property": "band gap", "method": {"name": "HSE06, without phonons or spin–orbit coupling", "program": "dft", "known_error": "In our tests HSE06 closed several narrow gaps, of up to 0.3 eV, and an optical one of 0.75 eV. A zero can also be false where the real crystal has a lower symmetry."}, "caution": "Some of these results are doubtful; see the notes after them.", "structure": {"cell": {"a": 3.765, "b": 6.336, "c": 12.487}, "sites": [["Ti", "2a", 0, 0, 0], ["Ti", "4j", 0.5, 0, 0.3813], ["Cu", "8l", 0, 0.3044, 0.3269], ["Si", "4h", 0, 0.1915, 0.5], ["Si", "4i", 0, 0, 0.2174]], "relaxed_in": "r²SCAN", "starting_structure": "a calculated one from the Alexandria database"}, "values": {"band_gap_eV": 0.0, "sizes_of_the_largest_moments_within_atomic_spheres_μB": {"Ti": 0.57}}, "ground_state": {"method": "r²SCAN", "program": "dft", "energy_above_hull_meV_per_atom": 21, "band_gap_eV": 0.0, "magnetic_order": "ferromagnetic"}, "notes_on_the_results": {"notes": ["Neither spin has a gap at the Fermi level in HSE06.", "HSE06's run for the gap ends with other moments than the ground state's: the net moment per formula unit goes from 1.31 to 1.70 μB.", "The remaining notes are on the crystal's structure and ground state.", "DFT often gives a metal weak moments that the real one lacks, so this one's may not be real."]}, "run_times": {"this_property": ["HSE06 single point with band energies (11 atoms, 135 k-points, bands at 15 k-points, spin-polarised): 93 s on 16 vCPUs (AMD EPYC).", "HSE06 single point (11 atoms, 135 k-points, spin-polarised): 55 s on 16 vCPUs (AMD EPYC).", "Together these used 39 vCPU-minutes."]}}